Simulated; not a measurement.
{"formula": "CoRuSb6", "space_group": "C2/m", "property": "Mössbauer parameters", "of": {"nucleus": "99Ru"}, "method": {"name": "r²SCAN", "program": "dft", "known_error": "In our tests its isomer shifts missed 11 measured ones by 0.06 mm/s on average, of a range of 1.9."}, "notes": ["The parameters are for atoms at rest. Velocities are for the γ ray of 89.4 keV. The coupling is eQVzz, for the excited level's tabulated quadrupole moment Q of +231 mb (Stone, IAEA, INDC(NDS)-0833, 2021).", "The isomer shift is against Ru metal, from the density at the nucleus by a straight line that is fitted to the measured shifts of 11 sites. Four of those are complex ions, which we calculated in salts of our own choice. We haven't compared this nucleus's calculated couplings with measured ones.", "Spin–orbit coupling is left out, which can move the gradients at and beside Sb. In our tests it moved some heavy elements' by next to nothing, and Bi's in Bi₂Se₃ by over half.", "The remaining notes are on the crystal's structure and ground state.", "r²SCAN puts the magnetic metals Cr, Fe and Co too low in energy beside many of their compounds, so one that has been made can seem unstable, most of all where that element is among its competing phases."], "structure": {"cell": {"a": 12.966, "b": 9.181, "c": 9.189, "beta": 134.76}, "sites": [["Co", "4e", 0.25, 0.25, 0], ["Ru", "4f", 0.25, 0.25, 0.5], ["Sb", "4i", 0.1584, 0, 0.3136], ["Sb", "4i", 0.1686, 0, 0.0084], ["Sb", "8j", 0.0054, 0.3426, 0.843], ["Sb", "8j", 0.1571, 0.1635, 0.6625]], "relaxed_in": "r²SCAN", "starting_structure": "a calculated one from the Alexandria database"}, "values": {"sites": {"Ru": {"isomer_shift_mm_per_s": -0.46, "quadrupole_coupling_mm_per_s": 0.26, "Vzz_1e21_V_per_m2": 3.32, "asymmetry": 0.17, "Vzz_axis": "at 56° to its shortest bond (to Sb)"}}}, "ground_state": {"method": "r²SCAN", "program": "dft", "energy_above_hull_meV_per_atom": 39, "magnetic_order": "none"}, "notes_on_the_results": {"notes": ["By Löwdin's projections, Ru's d orbitals hold 7.66 electrons, and dxy + dx²−y² − (dxz + dyz)/2 − dz² is −0.03, with z along the axis of Vzz. These counts move charge from anions to cations, so they compare only between sites with like neighbours, and to about 0.03 electron. A positive imbalance makes Vzz more positive, but uneven p orbitals, which aren't counted, often outweigh it."]}, "run_times": {"this_property": ["r²SCAN single point with electric field gradients, 2 runs (16 atoms): 26 s (256 k-points) and 40 s (500 k-points) on 16 vCPUs (Intel Xeon).", "r²SCAN single point (16 atoms, 256 k-points): 64 s on 16 vCPUs (Intel Xeon).", "Together these used 35 vCPU-minutes."]}}